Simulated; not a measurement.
{"material": "Ga0.75Sc0.25N with B on 8.33% of the cation sites, stress-free", "series": ["Wurtzites with 4 B on cation sites, in a cell of 48 formula units, stress-free: the host changes", "Ga0.75Sc0.25N with n B on cation sites, in a cell of 48 formula units, stress-free: the number n changes", "Ga0.75Sc0.25N with 4 X on cation sites, in a cell of 48 formula units, stress-free: the element X changes"], "method": "Plane-wave PAW DFT in our DFT code, with static nuclei, in a neutral periodic cell of 48 formula units, Ga32Sc12B4N48. Structures were searched with the learned potential PET-MAD, which also proposed the steps, and relaxed on r²SCAN+rVV10's forces at the k-point (¼, ¼, ¼). Values in r²SCAN, PBEsol and LDA are each relaxed again in that functional, on its own lattice, and HSE06's are single points on the r²SCAN+rVV10 structures. Energies, gaps and charges are taken on four k-points that include Γ, after a search for lower electronic states, which also tries spin in the main method, and in the others if the gap is narrow. A gap is between the last filled and the first empty level there, a defect's included. The smooth cutoff is centred at 570 eV, or 510 eV in HSE06. The cell's size and c/a are free, and it keeps its hexagonal or cubic shape. The cations are in one fixed quasi-random arrangement. Coordinations are Hoppe's effective ones, with their weighted bond lengths. The layered structure is the wurtzite's own cell, relaxed with each column's mean buckling held at zero, so it needn't be a minimum. Rock salt and zinc blende have a quasi-random arrangement of their own. Two cells' levels are lined up by the mean electrostatic potential at their N atoms. There is no vibrational, surface or interface energy.", "known_errors": ["The checks against measurements give mean differences, for r²SCAN+rVV10 unless another method is named. Our marks were set beforehand. A value's is in brackets, and changes between compositions or stresses have to be within 50% of their size, with 80% going the right way.", "The lattice constant a, against AlScN and GaScN films: 0.8% off on 13 values (mark 1%); the changes are 31% off; 9 of 9 go the right way. This met our marks.", "The ratio c/a, against AlScN, AlBN, GaScN and ZnMgO films: 0.9% off on 20 values (mark 1.5%); the changes are 33% off; 12 of 12 go the right way. This met our marks.", "The HSE06 gap, against AlScN, AlBN, AlYN and ZnMgO films: 12% off on 13 values (mark 10%); the changes are 39% off; 7 of 8 go the right way. This missed our marks.", "The dopant's share past which rock salt is lower than wurtzite, against where it first appears in films: 33% off on 4 values (mark 25%). This missed our marks. It's 49% against 35 to 40% in AlScN, 37% against 58% in ZnMgO, and 19% against 30% in AlCrN.", "Other dopants weren't checked, nor the effects of vacancies or strain.", "VASP's r²SCAN+rVV10 differs by 1% on 7 energies (of 339 meV per formula unit on average).", "In undoped crystals, on 33 energies (of 350 meV per formula unit on average), the differences from the RPA are 3% for r²SCAN+rVV10, 5% for r²SCAN, 9% for PBEsol, 6% for LDA and 4% for HSE06.", "A doped cell's stress-free phases are searched twice, the second time harder. So a lower form may remain.", "Another quasi-random arrangement of the dopants changed 36 energies between phases by 5% on average, and 27 meV per formula unit at most."], "doubts": ["Some of these results are doubtful; see the notes after them."], "energy_over_the_wurtzite_phase_meV_per_formula_unit": {"layered hexagonal (held flat)": {"r²SCAN+rVV10": 253.3, "r²SCAN": 261.2, "PBEsol": 237.0, "LDA": 241.3, "HSE06": 262.0, "methods_agree_on_the_sign": "yes"}, "rock salt": {"r²SCAN+rVV10": 428.5, "PBEsol": 404.7, "LDA": 404.9, "HSE06": 475.0, "methods_agree_on_the_sign": "yes among these, but there is no value in r²SCAN"}, "zinc blende": {"r²SCAN+rVV10": 48.4, "r²SCAN": 50.6, "PBEsol": 40.9, "LDA": 37.3, "HSE06": 55.7, "methods_agree_on_the_sign": "yes"}}, "lowest_of_these": {"r²SCAN+rVV10": "wurtzite", "r²SCAN": "wurtzite", "PBEsol": "wurtzite", "LDA": "wurtzite", "HSE06": "wurtzite"}, "changes": {"from": "GaN with Sc on 25% of the cation sites, stress-free", "the layered hexagonal (held flat) phase's energy over the wurtzite phase's, in meV per formula unit": {"r²SCAN+rVV10": -14.9, "r²SCAN": -17.6, "PBEsol": -11.3, "LDA": -10.8, "HSE06": -14.1, "methods_agree_on_the_sign": "yes"}, "the rock salt phase's energy over the wurtzite phase's, in meV per formula unit": {"r²SCAN+rVV10": -43.9, "PBEsol": -42.1, "LDA": -38.7, "HSE06": -61.8, "methods_agree_on_the_sign": "yes among these, but there is no value in r²SCAN"}, "the zinc blende phase's energy over the wurtzite phase's, in meV per formula unit": {"r²SCAN+rVV10": -3.5, "r²SCAN": -1.0, "PBEsol": -5.9, "LDA": -9.8, "HSE06": -0.9, "methods_agree_on_the_sign": "too close to tell"}, "the wurtzite phase's gap, in eV": {"r²SCAN+rVV10": -0.53, "r²SCAN": -0.54, "PBEsol": -0.49, "LDA": -0.49, "HSE06": -0.54, "methods_agree_on_the_sign": "yes"}, "the wurtzite phase's last filled and first empty levels, in eV": {"HSE06": [0.7, 0.17]}}, "phases": {"wurtzite": {"search": "PET-MAD relaxed 75 starts, of which 75 kept this phase, and r²SCAN+rVV10 refined 2.", "r²SCAN+rVV10": {"a_A": 3.247, "c_A": 5.127, "c_over_a": 1.579, "mean_u": 0.3788, "least_and_most_buckling_of_a_column_A": [0.44, 0.95], "volume_per_cation_site_A3": 23.41, "by_element": {"Ga": {"coordination": 4.0, "bond_A": 1.951, "bader_charge_e": 1.65}, "B": {"coordination": 2.9, "bond_A": 1.503, "bader_charge_e": 2.25}, "Sc": {"coordination": 3.9, "bond_A": 2.075, "bader_charge_e": 1.89}, "N": {"coordination": 3.2, "bond_A": 1.861, "bader_charge_e": -1.76}}}, "r²SCAN": {"a_A": 3.255, "c_A": 5.141}, "PBEsol": {"a_A": 3.248, "c_A": 5.131}, "LDA": {"a_A": 3.218, "c_A": 5.084}, "gap_eV": {"r²SCAN+rVV10": 2.3, "r²SCAN": 2.29, "PBEsol": 1.89, "LDA": 2.1, "HSE06": 3.12}}, "layered hexagonal (held flat)": {"r²SCAN+rVV10": {"a_A": 3.332, "c_A": 4.736, "c_over_a": 1.421, "mean_u": 0.5, "least_and_most_buckling_of_a_column_A": [0.0, 0.0], "volume_per_cation_site_A3": 22.77, "by_element": {"Ga": {"coordination": 3.6, "bond_A": 1.953, "bader_charge_e": 1.67}, "B": {"coordination": 2.7, "bond_A": 1.474, "bader_charge_e": 2.25}, "Sc": {"coordination": 4.3, "bond_A": 2.106, "bader_charge_e": 1.9}, "N": {"coordination": 3.1, "bond_A": 1.872, "bader_charge_e": -1.77}}}, "r²SCAN": {"a_A": 3.334, "c_A": 4.772}, "PBEsol": {"a_A": 3.336, "c_A": 4.724}, "LDA": {"a_A": 3.308, "c_A": 4.668}, "gap_eV": {"r²SCAN+rVV10": 1.94, "r²SCAN": 1.94, "PBEsol": 1.56, "LDA": 1.74, "HSE06": 2.73}, "last_filled_and_first_empty_levels'_shifts_from_the_wurtzite_phase_eV": {"HSE06": [0.18, -0.21]}}, "rock salt": {"search": "PET-MAD relaxed 67 starts, of which 62 kept this phase, and r²SCAN+rVV10 refined 3.", "r²SCAN+rVV10": {"a_A": 4.346, "volume_per_cation_site_A3": 20.53, "by_element": {"Ga": {"coordination": 4.7, "bond_A": 2.049, "bader_charge_e": 1.68}, "Sc": {"coordination": 5.8, "bond_A": 2.214, "bader_charge_e": 1.93}, "B": {"coordination": 3.0, "bond_A": 1.486, "bader_charge_e": 2.26}, "N": {"coordination": 4.0, "bond_A": 1.951, "bader_charge_e": -1.79}}}, "PBEsol": {"a_A": 4.349}, "LDA": {"a_A": 4.307}, "gap_eV": {"r²SCAN+rVV10": 2.5, "PBEsol": 2.02, "LDA": 2.11, "HSE06": 3.3}, "last_filled_and_first_empty_levels'_shifts_from_the_wurtzite_phase_eV": {"HSE06": [-0.22, -0.04]}}, "zinc blende": {"search": "PET-MAD relaxed 59 starts, of which 59 kept this phase, and r²SCAN+rVV10 refined 2.", "r²SCAN+rVV10": {"a_A": 4.53, "volume_per_cation_site_A3": 23.25, "by_element": {"Ga": {"coordination": 4.0, "bond_A": 1.954, "bader_charge_e": 1.62}, "Sc": {"coordination": 4.0, "bond_A": 2.07, "bader_charge_e": 1.88}, "B": {"coordination": 3.2, "bond_A": 1.54, "bader_charge_e": 2.23}, "N": {"coordination": 3.3, "bond_A": 1.875, "bader_charge_e": -1.74}}}, "r²SCAN": {"a_A": 4.54}, "PBEsol": {"a_A": 4.531}, "LDA": {"a_A": 4.484}, "gap_eV": {"r²SCAN+rVV10": 2.24, "r²SCAN": 2.22, "PBEsol": 1.83, "LDA": 1.79, "HSE06": 3.05}, "last_filled_and_first_empty_levels'_shifts_from_the_wurtzite_phase_eV": {"HSE06": [-0.12, -0.2]}}}, "r²SCAN+rVV10_structure_of_the_wurtzite_phase": {"cell_A": [[9.742, 0.0, 0.0], [0.0, 11.249, 0.0], [0.0, 0.0, 10.255]], "fractional_positions": {"Ga": "0.9998 0.9966 0.0008; 0.1711 0.2466 0.9971; 0.0017 0.1679 0.2486; 0.1579 0.4118 0.2417; 0.9946 0.0047 0.5045; 0.1577 0.2616 0.5057; 0.0056 0.1750 0.7530; 0.0060 0.4858 0.9757; 0.1560 0.9182 0.2584; 0.9829 0.4984 0.4941; 0.1513 0.7500 0.5012; 0.9784 0.6504 0.7433; 0.1581 0.9124 0.7501; 0.3324 0.1708 0.2599; 0.5001 0.4112 0.2456; 0.5119 0.2521 0.4976; 0.3308 0.4985 0.0000; 0.4898 0.7484 0.0003; 0.5037 0.9180 0.2575; 0.5049 0.7497 0.5086; 0.5023 0.9180 0.7497; 0.8464 0.2505 0.9889; 0.6740 0.1620 0.2521; 0.6724 0.0009 0.5063; 0.8361 0.2590 0.4976; 0.6864 0.1749 0.7462; 0.8378 0.7347 0.0069; 0.8379 0.9196 0.2554; 0.6677 0.5038 0.4972; 0.8262 0.7514 0.4983; 0.6645 0.6668 0.7561; 0.8389 0.9133 0.7513", "B": "0.2067 0.3901 0.7667; 0.9953 0.7111 0.2725; 0.8865 0.3942 0.7520; 0.6157 0.5289 0.0198", "Sc": "0.1437 0.7425 0.0056; 0.3314 0.0001 0.0050; 0.5138 0.2613 0.0008; 0.3315 0.9979 0.4884; 0.3384 0.1668 0.7368; 0.5087 0.4197 0.7534; 0.3190 0.6651 0.2558; 0.3260 0.4883 0.4985; 0.3224 0.6603 0.7411; 0.6752 0.9966 0.9922; 0.8327 0.4206 0.2248; 0.6675 0.6735 0.2377", "N": "0.9989 0.0027 0.1914; 0.1698 0.2445 0.1877; 0.0006 0.1695 0.4415; 0.1454 0.4179 0.4305; 0.9996 0.0078 0.6934; 0.1637 0.2755 0.6999; 0.0087 0.1592 0.9404; 0.1848 0.4051 0.9135; 0.0098 0.4853 0.1596; 0.1299 0.7479 0.2148; 0.9899 0.6731 0.4168; 0.1499 0.9138 0.4454; 0.9584 0.4905 0.6801; 0.1410 0.7463 0.6902; 0.9845 0.6502 0.9286; 0.1595 0.9141 0.9400; 0.3301 0.9998 0.2157; 0.5038 0.2417 0.2001; 0.3306 0.1827 0.4541; 0.5097 0.4139 0.4327; 0.3287 0.9881 0.6923; 0.5200 0.2455 0.6868; 0.3405 0.1728 0.9386; 0.5180 0.4484 0.9551; 0.3305 0.4879 0.1915; 0.4870 0.7595 0.1897; 0.3286 0.6706 0.4615; 0.5140 0.9127 0.4460; 0.3026 0.4729 0.7021; 0.5037 0.7558 0.6978; 0.3255 0.6636 0.9482; 0.5003 0.9079 0.9389; 0.6696 0.9954 0.1958; 0.8353 0.2404 0.1804; 0.6749 0.1650 0.4426; 0.8238 0.4184 0.4268; 0.6747 0.0039 0.6983; 0.8495 0.2698 0.6875; 0.6821 0.1718 0.9335; 0.8702 0.3945 0.8929; 0.6488 0.5031 0.1572; 0.8643 0.7484 0.2032; 0.6634 0.6695 0.4355; 0.8340 0.9186 0.4445; 0.6410 0.5215 0.6750; 0.8259 0.7513 0.6885; 0.6590 0.6502 0.9616; 0.8454 0.8986 0.9417"}}, "notes_on_the_results": {"doubts": ["In r²SCAN, the rock salt phase distorted past our own limit of 0.40 Å rms. It ended 0.42 Å rms from that lattice's sites."]}, "run_times": ["one phase's search with PET-MAD, and its r²SCAN+rVV10 relaxations in our DFT code, 6 runs (96 atoms): 129 to 579 s each on 8 vCPUs (AMD EPYC).", "one route's r²SCAN+rVV10 relaxations and elastic bands in our DFT code, with starts and steps from PET-MAD (96 atoms): 1,452 s on 8 vCPUs (AMD EPYC).", "r²SCAN+rVV10 single points in our DFT code, with a search for lower electronic states and Bader charges (96 atoms): 527 s on 16 vCPUs (AMD EPYC).", "the phases, bands and saddle relaxed again in r²SCAN, in our DFT code, with steps from PET-MAD (96 atoms): 752 s on 8 vCPUs (AMD EPYC).", "r²SCAN single points in our DFT code, with a search for lower electronic states (96 atoms): 203 s on 16 vCPUs (AMD EPYC).", "the phases, bands and saddle relaxed again in PBEsol, in our DFT code, with steps from PET-MAD (96 atoms): 546 s on 8 vCPUs (AMD EPYC).", "PBEsol single points in our DFT code, with a search for lower electronic states (96 atoms): 71 s on 16 vCPUs (AMD EPYC).", "the phases, bands and saddle relaxed again in LDA, in our DFT code, with steps from PET-MAD (96 atoms): 803 s on 8 vCPUs (AMD EPYC).", "LDA single points in our DFT code, with a search for lower electronic states (96 atoms): 53 s on 16 vCPUs (AMD EPYC).", "HSE06 single points in our DFT code, with a search for lower electronic states (96 atoms): 48 s on one H200."]}